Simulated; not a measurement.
{"formula": "Y4MgS7", "space_group": "Cm", "property": "electronic permittivity and Born charges", "method": {"name": "HSE06 perturbation theory, with the ions held, on the structure from r²SCAN", "program": "dft", "known_error": "In our tests of HSE06 on 19 crystals without moments, the electronic permittivity was typically 2% from the measured one, and at worst 35% too low."}, "notes": ["The indices and the reflectance, at normal incidence, hold well below the gap and above the vibrations, and the polarisability is by Clausius and Mossotti's relation. A single permittivity is a mean over directions, and the single index and the reflectance follow from the mean electronic permittivity. The principal indices are listed lowest first, and the birefringence is their spread.", "Tensors have x along a and y in the plane of a and b, and a Born tensor is that of the atom at its site's listed position, with a row for each direction of the field. An element's sites are numbered in the structure's order.", "The structure's stability wasn't tested in HSE06.", "The remaining notes are on the crystal's structure and ground state.", "The gap in r²SCAN is typically 20 to 30% too narrow, by our tests."], "caution": "Some of these results are doubtful; see the notes after them.", "structure": {"cell": {"a": 12.589, "b": 3.804, "c": 11.485, "beta": 105.22}, "sites": [["Y", "2a", 0, 0, 0], ["Y", "2a", 0.1176, 0, 0.4375], ["Y", "2a", 0.307, 0, 0.2018], ["Y", "2a", 0.6929, 0, 0.7961], ["Mg", "2a", 0.89, 0, 0.5844], ["S", "2a", 0.0378, 0, 0.7831], ["S", "2a", 0.2718, 0, 0.6515], ["S", "2a", 0.3394, 0, 0.953], ["S", "2a", 0.5048, 0, 0.516], ["S", "2a", 0.6602, 0, 0.0577], ["S", "2a", 0.7479, 0, 0.366], ["S", "2a", 0.9636, 0, 0.2211]], "relaxed_in": "r²SCAN", "starting_structure": "a calculated one from the Materials Project"}, "values": {"electronic_permittivity": 5.95, "refractive_index": 2.44, "principal_refractive_indices": [2.399, 2.437, 2.482], "birefringence": 0.083, "reflectance_below_the_gap": 0.175, "electronic_polarisability_Å3_per_formula_unit": 39.5, "electronic_permittivity_tensor": [[5.88, 0, -0.09], [0, 6.16, 0], [-0.09, 0, 5.82]], "born_charges_e": [{"site": "Y1", "mean": 3.87, "tensor": [[4.28, 0, -0.73], [0, 3.98, 0], [-0.34, 0, 3.35]]}, {"site": "Y2", "mean": 3.8, "tensor": [[3.63, 0, 0.22], [0, 4.1, 0], [0.01, 0, 3.67]]}, {"site": "Y3", "mean": 3.86, "tensor": [[3.66, 0, -0.05], [0, 4.35, 0], [0.01, 0, 3.55]]}, {"site": "Y4", "mean": 3.79, "tensor": [[3.36, 0, 0.07], [0, 4.37, 0], [-0.19, 0, 3.65]]}, {"site": "Mg", "mean": 2.51, "tensor": [[2.79, 0, 0.07], [0, 2.41, 0], [0.07, 0, 2.32]]}, {"site": "S1", "mean": -2.44, "tensor": [[-2.55, 0, 0.24], [0, -2.3, 0], [0.28, 0, -2.48]]}, {"site": "S2", "mean": -2.52, "tensor": [[-2.28, 0, 0.29], [0, -2.61, 0], [0.34, 0, -2.68]]}, {"site": "S3", "mean": -2.54, "tensor": [[-2.61, 0, -0.38], [0, -2.95, 0], [-0.54, 0, -2.06]]}, {"site": "S4", "mean": -2.61, "tensor": [[-2.56, 0, 0.26], [0, -3.1, 0], [0.38, 0, -2.16]]}, {"site": "S5", "mean": -2.57, "tensor": [[-2.59, 0, -0.43], [0, -3.09, 0], [-0.62, 0, -2.02]]}, {"site": "S6", "mean": -2.58, "tensor": [[-2.48, 0, 0.61], [0, -2.91, 0], [0.73, 0, -2.34]]}, {"site": "S7", "mean": -2.57, "tensor": [[-2.65, 0, -0.17], [0, -2.26, 0], [-0.14, 0, -2.79]]}]}, "ground_state": {"method": "r²SCAN", "program": "dft", "energy_above_hull_meV_per_atom": 24, "magnetic_order": "none"}, "notes_on_the_results": {"notes": ["Those differ slightly, which adds to the error of any difference between the runs, and can by itself fail a check.", "The field's k-mesh was a little too coarse. So HSE06's response is corrected by two thirds of the change that r²SCAN shows from that mesh to a converged one, since HSE06's electronic permittivity changed by about that share in our tests. Uncorrected, the mean electronic permittivity is 5.87.", "Where the gap without exact exchange is narrow or closed, as it is here, HSE06's electronic permittivity can be far off."]}, "run_times": {"this_property": ["HSE06 single point (12 atoms, 25 k-points): 10 s on 16 vCPUs (AMD EPYC).", "HSE06 DFPT permittivity and Born charges with their ground state (12 atoms, 25 k-points): 9.8 min on 16 vCPUs (AMD EPYC).", "r²SCAN DFPT permittivity and Born charges with their ground state (12 atoms, 25 k-points): 23 s on 16 vCPUs (AMD EPYC).", "r²SCAN DFPT permittivity and Born charges with their ground state (12 atoms, 80 k-points, 240-point k-mesh for the density and further k-points of its own for the field's response): 37 s on 16 vCPUs (AMD EPYC).", "Together these used 2.9 vCPU-hours."]}}